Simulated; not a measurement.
{"formula": "Ba3CaTe2O9", "space_group": "P-3m1", "property": "Bader charges", "method": {"name": "r²SCAN, with Bader's analysis of the density", "program": "our DFT code", "known_error": "In our tests on over 100 crystals, our DFT code's and VASP's mean charges of an element differed by 0.01 e in the median, and by about 0.3 e at most, in perchlorates, where our DFT code's match a calculation with all the electrons."}, "notes": ["Sites are numbered by element in the order of the structure's list, and are given only where an element's atoms differ by 0.05 e or more.", "A Bader charge is not an oxidation state: in a salt it's usually smaller, and in an alloy it also counts how the atoms share the space.", "Our own script averages the atoms' charges, and gives any maximum of the density on a bond between two like atoms of a non-metal or metalloid to those atoms.", "Electrons between the atoms, as in an electride, count as an atom's unless the density has a maximum there.", "The values leave out spin–orbit coupling."], "caution": "The crystal's structure or ground state is in some doubt; see the notes after the results.", "structure": {"cell": {"a": 6.024, "c": 7.321}, "sites": [["Ba", "1a", 0, 0, 0], ["Ba", "2d", "1/3", "2/3", 0.3291], ["Ca", "1b", 0, 0, 0.5], ["Te", "2d", "1/3", "2/3", 0.8274], ["O", "3e", 0.5, 0, 0], ["O", "6i", 0.1793, 0.8207, 0.6778]], "relaxed_in": "r²SCAN", "starting_structure": "a calculated one from the Alexandria database"}, "values": {"mean_charges_e": {"Ba": 1.61, "Ca": 1.58, "Te": 2.78, "O": -1.33}, "charges_of_unlike_sites_e": {"O1": -1.27, "O2": -1.36}, "mean_basin_volumes_Å3": {"Ba": 23.4, "Ca": 10.9, "Te": 10.8, "O": 14.2}}, "ground_state": {"method": "r²SCAN", "program": "our DFT code", "energy_above_hull_meV_per_atom": 96, "magnetic_order": "none"}, "notes_on_the_results": {"notes": ["The remaining notes are on the crystal's structure and ground state.", "The ground state's bands, in r²SCAN, touch or overlap only slightly, and that functional can close a real gap."]}, "run_times": {"this_property": ["Our DFT code, r²SCAN single point with Bader charges (15 atoms, 448 k-points): 8 s on 16 vCPUs (AMD EPYC)."]}}